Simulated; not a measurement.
{"formula": "Yb3Zn11", "space_group": "Immm", "property": "relaxed structure and formation energy", "method": {"name": "r²SCAN", "program": "dft", "known_error": "On alloys and other crystals with few anions or none in our tests, it missed measured formation enthalpies by 0.05 eV per atom and volumes by 1.5% on average."}, "notes": ["The hull is built from a list of measured and predicted phases of these elements, in the same method. Most of those were relaxed by a learned potential and then loosely by DFT, which in a few left the potential's cell as it was.", "The states at the Fermi level are averaged over about 0.1 eV.", "A label such as Yb1 counts that element's sites, in the structure's order.", "The formation energy is relative to fcc Yb and hcp Zn.", "Our list of phases has no other structure of this formula, so none was compared.", "r²SCAN binds trivalent Yb too weakly, by about 0.6 eV for each Yb atom beyond its usual error, and divalent YbCl₂ by 0.4, in our tests against measurement. It also puts Yb's filled 4f levels too high, which narrows the gap of a compound of divalent Yb or closes it."], "values": {"formation_energy_eV_per_atom": -0.329, "energy_above_hull_meV_per_atom": 0, "cohesive_energy_eV_per_atom": 1.92, "band_gap_eV": 0.0, "states_at_fermi_level_per_eV_per_atom": 0.56, "unenhanced_sommerfeld_coefficient_mJ_per_K2_per_mol_of_atoms": 1.31, "density_g_per_cm3": 8.42, "volume_Å3_per_atom": 17.43, "magnetic_order": "none", "formation_energy_with_spin_orbit_eV_per_atom": -0.336, "band_gap_with_spin_orbit_eV": 0.0, "states_at_fermi_level_with_spin_orbit_per_eV_per_atom": null, "dimensions_of_bonding": 3, "is_polar": false, "nearest_neighbours_Å": {"Zn–Zn": 2.5, "Yb–Zn": 3.0}, "neighbours": {"Yb1": "16 Zn (4 at 3.05, 8 at 3.25 and 4 at 3.53 Å)", "Yb2": "16 Zn at 3.00 to 3.43 Å", "Zn1": "8 Zn (4 at 2.56 and 4 at 2.69 Å) and 4 Yb at 3.43 Å", "Zn2": "9 Zn (8 at 2.58 to 2.81 and 1 at 3.16 Å) and 4 Yb (2 at 3.09 and 2 at 3.53 Å)", "Zn3": "6 Zn at 2.53 to 2.81 Å and 4 Yb (2 at 3.00, 1 at 3.05 and 1 at 3.21 Å)", "Zn4": "5 Zn at 2.50 to 2.68 Å and 5 Yb (2 at 3.03, 1 at 3.17 and 2 at 3.25 Å)"}, "shortest_distances_of_other_pairs_Å": {"Yb–Yb": 3.78}, "lowest_mixture_of_other_formulas": [{"formula": "YbZn5", "space_group": "P6/mmm", "share_of_atoms": 0.714, "formation_energy_eV_per_atom": -0.3, "structure_is_by_analogy": true}, {"formula": "YbZn2", "space_group": "Imma", "share_of_atoms": 0.286, "formation_energy_eV_per_atom": -0.387, "structure_is_from": "the Materials Project"}], "energy_above_that_mixture_meV_per_atom": -4}, "structure": {"cell": {"a": 4.348, "b": 8.72, "c": 12.874}, "sites": [["Yb", "2a", 0, 0, 0], ["Yb", "4i", 0, 0, 0.2939], ["Zn", "2d", 0.5, 0, 0.5], ["Zn", "4h", 0, 0.1813, 0.5], ["Zn", "8l", 0, 0.286, 0.1364], ["Zn", "8l", 0, 0.3569, 0.3389]], "relaxed_in": "r²SCAN", "before_relaxation": {"source": "a calculated one from the Materials Project", "space_group": "Immm", "cell": {"a": 4.377, "b": 8.917, "c": 13.101}, "sites": [["Yb", "2a", 0, 0, 0], ["Yb", "4i", 0, 0, 0.2956], ["Zn", "2d", 0.5, 0, 0.5], ["Zn", "4h", 0, 0.1846, 0.5], ["Zn", "8l", 0, 0.2883, 0.1341], ["Zn", "8l", 0, 0.357, 0.3371]]}}, "notes_on_the_results": {"notes": ["DFT reaches this structure both by itself and after a learned potential has taken the relaxation's first steps. No distortion of lower symmetry was looked for, except any that an order of spins or orbitals brings, so the crystal may be unstable against one.", "The values with spin–orbit coupling rest on a further run, with no atom moved. All the others leave it out. The states vary steeply with energy near the Fermi level, so their average can be far from the density at that level itself.", "The relaxed crystal is itself among the listed phases, one from the Materials Project, and the Materials Project or the COD lists a sample in its space group.", "No lower state came from starting with parallel or opposed spins."]}, "run_times": {"relaxation_and_ground_state": ["r²SCAN single point, 8 runs (14 atoms): from 33 s (135 k-points, light settings) to 3.7 min (135 k-points, spin-polarised, light settings) on 4 vCPUs (AMD EPYC), summing to 17 min.", "r²SCAN single point, 5 runs: from 27 s (14 atoms, 400 k-points) to 95 s (28 atoms, 72 k-points, spin-polarised, light settings) on 16 vCPUs (AMD EPYC), summing to 5.9 min.", "r²SCAN relaxation, 4 runs (14 atoms): from 26 s (144 k-points, 2 steps) to 1.8 min (400 k-points, 5 steps) on 16 vCPUs (AMD EPYC), summing to 4.6 min.", "r²SCAN single point with band energies (14 atoms, 189 k-points, bands at 161 k-points): 31 s on 16 vCPUs (AMD EPYC).", "r²SCAN single point with density of states (14 atoms, 128 k-points, 1,024-point k-mesh for the density of states): 23 s on 16 vCPUs (AMD EPYC).", "r²SCAN+SOC single point with density of states (14 atoms, 128 k-points, 1,024-point k-mesh for the density of states): 6.6 min on 16 vCPUs (AMD EPYC).", "Together these used 6.0 vCPU-hours."]}}